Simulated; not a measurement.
{"formula": "Al2O3", "space_group": "R-3c", "property": "relaxed structure and ground state", "method": {"name": "rev-vdW-DF2", "program": "VASP 6.6.1", "in_general": "The crystal is relaxed with density functional theory in VASP, a plane-wave PAW code, using rev-vdW-DF2, a nonlocal van der Waals functional, with spin. DFT starts from a learned potential's guess (PET-MAD or PET-OMat) where that lies near the starting structure, and from the starting structure too where the guess goes far. A few collinear magnetic orders are tried wherever a moment survives, and the relaxation keeps the starting symmetry unless such an order lowers it. All this is at 0 K, for perfectly ordered crystals, without zero-point energy, spin–orbit coupling or a Hubbard U. VASP gives the energies, forces and stresses, and our own optimiser moves the atoms and the cell, with the stress corrected for the finite cutoff."}, "structure": {"cell": {"a": 4.792, "c": 13.059}, "sites": [["Al", "12c", 0, 0, 0.1477], ["O", "18e", 0.306, 0, 0.25]], "relaxed_in": "rev-vdW-DF2", "starting_structure": "a measured one from the Crystallography Open Database", "before_relaxation": {"space_group": "R-3c", "cell": {"a": 4.758, "c": 12.99}, "sites": [["Al", "12c", 0, 0, 0.1477], ["O", "18e", 0.3062, 0, 0.25]]}}, "values": {"volume_Å3_per_atom": 8.66, "density_g_per_cm3": 3.91, "formation_energy_eV_per_atom": -3.223, "band_gap_eV": 6.07, "least_direct_gap_eV": 6.07, "magnetic_order": "none"}, "measured": ["Measured at 298 K: a = 4.758 Å and c = 12.990 Å (Schreyer et al., Journal of Applied Crystallography, 2014; COD 2300448). The relaxed volume is 2.0% larger. In the measured cell, the relaxed fractional coordinates put every atom within 0.01 Å of its measured place."], "notes_on_the_results": {"notes": ["Relaxed Al₂O₃: space group R-3c, 10 atoms in the primitive cell, 8.66 Å³ per atom, 3.91 g/cm³", "Neighbours: Al has 6 O (3 at 1.87 and 3 at 1.98 Å) [AlO₆ octahedron, angles 80 to 101°]. O has 4 Al (2 at 1.87 and 2 at 1.98 Å). The shortest Al–Al distance is 2.67 Å.", "Formation energy: −3.223 eV per atom, from fcc Al (space group Fm-3m) and O₂ molecules.", "Magnetism: no moments survive from a start with parallel spins.", "Band gap (rev-vdW-DF2): 6.07 eV, direct, at Γ."]}, "run_times": {"this_calculation": ["VASP, rev-vdW-DF2 single point, 2 runs (10 atoms): 19 s (4×4×4 k-mesh, spin-polarised, light settings) and 32 s (245 k-points) on 16 vCPUs (AMD EPYC).", "The learned potential PET-OMat, finite-difference Hessian to precondition DFT's relaxation (10 atoms): 10 s on 4 vCPUs (AMD EPYC).", "VASP, rev-vdW-DF2 relaxation (10 atoms, 4×4×4 k-mesh, 3 steps): 31 s on 16 vCPUs (AMD EPYC).", "VASP, rev-vdW-DF2 single point with band energies (10 atoms, 100 k-points, bands at 104 k-points): 48 s on 16 vCPUs (AMD EPYC).", "Together these used 35 vCPU-minutes."]}}